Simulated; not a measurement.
{"formula": "In2PuO6", "space_group": "P4_2/mnm", "property": "electric field gradients and quadrupole couplings", "method": {"name": "r²SCAN+U (U = 1 eV on Pu)", "program": "dft", "known_error": "In our tests on 74 crystals, none a known magnet or with a U, 83 quadrupole couplings lay typically 10% from the measured ones, but small ones can be far off, and in four salts with nearly degenerate d orbitals Fe's Mössbauer splittings were mostly 1.6 to 3 times too large."}, "notes": ["The gradients are for atoms at rest. Vzz is the tensor's principal value of largest size. A coupling is the size of eQVzz/h, for the isotope's tabulated quadrupole moment Q (Stone, IAEA, INDC(NDS)-0833, 2021). A site's number counts its element's sites in the structure's order.", "Spin–orbit coupling is left out, which can move the gradients at and beside In and Pu. In our tests it moved some heavy elements' by next to nothing, and Bi's in Bi₂Se₃ by over half.", "The gradients are those of the magnetic state, whose order, uneven filling of the orbitals or slight distortion can give a site a gradient or an asymmetry that the structure's symmetry forbids. Where it makes a site's atoms differ, the largest is given. An NQR line leaves out the hyperfine field of that order, which would split it.", "The remaining notes are on the crystal's structure and ground state.", "With spin–orbit coupling a gap in r²SCAN+U is usually too narrow, so it needn't be nearer the real one than the gap without.", "r²SCAN+U can choose the wrong magnetic order, or give one to a crystal that really has none."], "caution": "The crystal's structure or ground state is in some doubt; see the notes after the results.", "values": {"sites": {"In": {"Vzz_1e21_V_per_m2": -4.18, "asymmetry": 0.59, "Vzz_axis": "along c", "isotope": "115In", "quadrupole_coupling_size_MHz": 78.1, "highest_NQR_line_MHz": 12.6}, "Pu": {"Vzz_1e21_V_per_m2": null}, "O1": {"Vzz_1e21_V_per_m2": -4.98, "asymmetry": 0.66, "isotope": "17O", "quadrupole_coupling_size_MHz": 3.08, "highest_NQR_line_MHz": 0.863}, "O2": {"Vzz_1e21_V_per_m2": -5.27, "asymmetry": 0.65, "isotope": "17O", "quadrupole_coupling_size_MHz": 3.26, "highest_NQR_line_MHz": 0.913}}}, "structure": {"cell": {"a": 4.956, "c": 9.844}, "sites": [["In", "4e", 0, 0, 0.335], ["Pu", "2a", 0, 0, 0], ["O", "4f", 0.2991, 0.2991, 0], ["O", "8j", 0.3087, 0.3087, 0.3402]], "relaxed_in": "r²SCAN+U (U = 1 eV on Pu)", "starting_structure": "a calculated one from the Alexandria database"}, "ground_state": {"method": "r²SCAN+U", "program": "dft", "energy_above_hull_meV_per_atom": 121, "magnetic_order": "ferromagnetic"}, "notes_on_the_results": {"notes": ["In 10²¹ V/m², Vzz comes out as +35.1 (asymmetry 0.19) at Pu. That isn't given as a value, since the f shell may be partly filled, and this calculation can't be relied on for which of its orbitals are filled.", "By Löwdin's projections, In's p orbital along the axis of Vzz holds 0.38 electrons, and the two across it 0.36 each on average. These counts move charge from anions to cations, so they compare only between sites with like neighbours, and to about 0.03 electron. In our tests an imbalance of under 0.2 electron followed the gradient poorly.", "The remaining notes are on the crystal's structure and ground state.", "The ground state's moments on plutonium are the spins alone, without the orbital moments that spin–orbit coupling brings. The real moments on plutonium, and their order, may be quite different, or they may vanish.", "The gap depends on the magnetic order: on the k-points of the final runs in r²SCAN+U, an order with opposed spins at +2.6 meV per Pu has a gap about 0.3 eV wider than the given order's.", "The electrons with a U may settle in several states, and this is the lowest that a search found in this cell."]}, "run_times": {"this_property": ["r²SCAN+U single point with electric field gradients (18 atoms, 192 k-points, spin-polarised): 23 s on 16 vCPUs (Intel Xeon).", "r²SCAN+U single point (18 atoms, 192 k-points, spin-polarised): 26 s on 16 vCPUs (Intel Xeon).", "Together these used 13 vCPU-minutes."]}}